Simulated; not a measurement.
{"formula": "CdZnSi2As4", "space_group": "I-4", "property": "relaxed structure and formation energy", "method": {"name": "r²SCAN", "program": "dft", "known_error": "On compounds other than oxides and halides in our tests, it missed measured formation enthalpies by 0.06 eV per atom and volumes by 1.6% on average. Its competing phases and elements may have used any of our builds. Put on one zero, their energies agreed within 0.13 meV per atom in nine of ten, but about one magnetic run in fifty ended in another state."}, "notes": ["A learned potential took the relaxation's first steps, and DFT finished it. No distortion of lower symmetry was looked for, except any that an order of spins or orbitals brings, so the crystal may be unstable against one.", "The hull is built from a list of measured and predicted phases of these elements, in the same method. Most of those were relaxed by a learned potential and then loosely by DFT, which in a few left the potential's cell as it was.", "A label such as Si1 counts that element's sites, in the structure's order.", "The formation energy is relative to hcp Cd, hcp Zn, diamond Si and black As (not its usual form).", "Our list of phases has no other structure of this formula, so none was compared.", "The gap in r²SCAN is typically 20 to 30% too narrow, by our tests."], "structure": {"cell": {"a": 5.754, "c": 10.965}, "sites": [["Cd", "2a", 0, 0, 0], ["Zn", "2c", 0, 0.5, 0.25], ["Si", "2b", 0, 0, 0.5], ["Si", "2d", 0, 0.5, 0.75], ["As", "8g", 0.2232, 0.2391, 0.63]], "relaxed_in": "r²SCAN", "before_relaxation": {"source": "a calculated one from the Open Quantum Materials Database", "space_group": "I-4", "cell": {"a": 5.798, "c": 11.142}, "sites": [["Cd", "2a", 0, 0, 0], ["Zn", "2c", 0, 0.5, 0.25], ["Si", "2b", 0, 0, 0.5], ["Si", "2d", 0, 0.5, 0.75], ["As", "8g", 0.224, 0.2391, 0.63]]}}, "values": {"formation_energy_eV_per_atom": -0.23, "energy_above_hull_meV_per_atom": 12, "cohesive_energy_eV_per_atom": 3.15, "band_gap_eV": 1.3, "gap_is_direct": true, "least_direct_gap_eV": 1.3, "density_g_per_cm3": 4.88, "volume_Å3_per_atom": 22.69, "magnetic_order": "none", "dimensions_of_bonding": 3, "is_polar": false, "nearest_neighbours_Å": {"Si–As": 2.36, "Zn–As": 2.48, "Cd–As": 2.61}, "neighbours": {"Cd": "4 As at 2.61 Å [CdAs₄ tetrahedron, angles 107 to 114°]", "Zn": "4 As at 2.48 Å [ZnAs₄ tetrahedron, angles 106 to 116°]", "Si1": "4 As at 2.36 Å [SiAs₄ tetrahedron]", "Si2": "4 As at 2.37 Å [SiAs₄ tetrahedron]", "As": "2 Si at 2.36 and 2.37 Å, 1 Zn at 2.48 Å and 1 Cd at 2.61 Å"}, "shortest_distances_of_other_pairs_Å": {"Cd–Zn": 3.97, "Cd–Si": 3.97, "Zn–Si": 3.97, "Si–Si": 3.97}, "lowest_mixture_of_other_formulas": [{"formula": "CdSiAs2", "space_group": "I-42d", "share_of_atoms": 0.5, "formation_energy_eV_per_atom": -0.204, "structure_is_from": "the Materials Project"}, {"formula": "ZnSiAs2", "space_group": "I-42d", "share_of_atoms": 0.5, "formation_energy_eV_per_atom": -0.279, "structure_is_from": "the Materials Project"}], "energy_above_that_mixture_meV_per_atom": 12}, "notes_on_the_results": {"notes": ["Through its 4 As, Cd shares corners with 4 Zn and 8 Si. Through its 4 As, Zn shares corners with 4 Cd and 8 Si. Through its 4 As, each Si shares corners with 4 Cd, 4 Zn and 4 Si (Si–As–Si 114°).", "No moments survive from a start with parallel spins.", "The band gap is direct, at Γ."]}, "run_times": {"relaxation_and_ground_state": ["The learned potential PET-MAD, first guess at the structure, which DFT may not use (8 atoms): 15 s on 4 vCPUs (AMD EPYC).", "r²SCAN single point, 2 runs (8 atoms): 14 s (4×4×4 k-mesh, spin-polarised) and 14 s (200 k-points) on 4 vCPUs.", "r²SCAN relaxation (8 atoms, 4×4×4 k-mesh, 4 steps): 13 s on 4 vCPUs (AMD EPYC).", "r²SCAN single point with band energies, 2 runs (8 atoms, 4×4×4 k-mesh): 6 s (bands at 3 k-points) and 17 s (bands at 62 k-points) on 4 vCPUs (Intel Xeon).", "Together these used 5.3 vCPU-minutes."]}}